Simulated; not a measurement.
{"series": "The ions of RuClX2, in the gas", "what_changes": "the ligand X", "about": "These values are gathered from the members' own records, and the series may have further members that aren't given here. A pair of members is compared in the methods that have both. The methods disagree on it if two put it in opposite orders, each by more than any stated margin, and it's otherwise too close to tell if one is within that margin. Signs are counted likewise. A percentage is null where the mean size is within the margin. Agreement between methods doesn't show that they're right.", "quantities": [{"quantity": "the vertical ionisation energy, in eV", "methods_and_checks": ["Single points in PySCF, in a triple-zeta basis with diffuse functions (quadruple zeta for CCSD(T)), on ωB97X-D3(BJ) structures, with a shared spin–orbit shift and, unless the value is vertical, zero-point energy. A member may never have been made. The check that follows covers only the members that are marked as within it. On 24 measured vertical ionisation energies of transition metals' compounds (d⁰ and d¹⁰ halides and oxides, metallocenes and two carbonyls), ωB97M-V is off by a mean of 0.22 eV (2.3%), which passes the limit of 5% that was set beforehand, as do its trends."], "members": [{"member": "RuH2Cl (X = H)", "note": "One start of RuH2Cl rearranged or fell apart, and ended 0.3 eV lower in the search's def2-SVP. The values are for the intact form.", "ωB97M-V": 8.86, "PBE0-D3(BJ)": 8.7, "r²SCAN-D4": 8.59, "B2GP-PLYP-D3(BJ)": 8.75, "CCSD(T)": 8.74}, {"member": "RuF2Cl (X = F)", "ωB97M-V": 10.58, "PBE0-D3(BJ)": 10.32, "r²SCAN-D4": 9.94, "B2GP-PLYP-D3(BJ)": 10.51, "CCSD(T)": 10.35}, {"member": "RuClBr2 (X = Br)", "ωB97M-V": 9.55, "PBE0-D3(BJ)": 9.21, "r²SCAN-D4": 8.99, "B2GP-PLYP-D3(BJ)": 9.12, "CCSD(T)": 9.29}], "agreement": {"margin": 0.05, "all methods": {"on_each_member's_sign": {"agree": 3, "disagree": 0}, "on_each_pair's_order": {"agree": 3, "disagree": 0}}, "PBE0-D3(BJ) against ωB97M-V": {"on_each_member's_sign": {"agree": 3, "disagree": 0}, "on_each_pair's_order": {"agree": 3, "disagree": 0}, "mean_difference": -0.253, "mean_absolute_difference_as_percent_of_the_mean_size": 2.6, "mean_absolute_difference_in_changes_between_members_as_percent_of_their_mean_size": 10.5}, "r²SCAN-D4 against ωB97M-V": {"on_each_member's_sign": {"agree": 3, "disagree": 0}, "on_each_pair's_order": {"agree": 3, "disagree": 0}, "mean_difference": -0.49, "mean_absolute_difference_as_percent_of_the_mean_size": 5.1, "mean_absolute_difference_in_changes_between_members_as_percent_of_their_mean_size": 21.5}, "B2GP-PLYP-D3(BJ) against ωB97M-V": {"on_each_member's_sign": {"agree": 3, "disagree": 0}, "on_each_pair's_order": {"agree": 3, "disagree": 0}, "mean_difference": -0.203, "mean_absolute_difference_as_percent_of_the_mean_size": 2.1, "mean_absolute_difference_in_changes_between_members_as_percent_of_their_mean_size": 20.9}, "CCSD(T) against ωB97M-V": {"on_each_member's_sign": {"agree": 3, "disagree": 0}, "on_each_pair's_order": {"agree": 3, "disagree": 0}, "mean_difference": -0.203, "mean_absolute_difference_as_percent_of_the_mean_size": 2.1, "mean_absolute_difference_in_changes_between_members_as_percent_of_their_mean_size": 8.1}}}, {"quantity": "the adiabatic ionisation energy, in eV", "methods_and_checks": ["Single points in PySCF, in a triple-zeta basis with diffuse functions (quadruple zeta for CCSD(T)), on ωB97X-D3(BJ) structures, with a shared spin–orbit shift and, unless the value is vertical, zero-point energy. A member may never have been made. Each ion has the lowest form that any start reached. Other isomers weren't searched for, and may lie lower. The check that follows covers only the members that are marked as within it. On 23 measured adiabatic ionisation energies of transition metals' compounds (small oxides, carbonyls, Cp compounds and three monofluorides), ωB97M-V is off by a mean of 0.22 eV (2.9%), which passes the limit of 5% that was set beforehand, as do its trends."], "members": [{"member": "RuH2Cl (X = H)", "note": "RuH2Cl⁺ has 1 new H–H contact at a bonding distance (0.78 Å). So this value isn't comparable with an intact ion's. One start of RuH2Cl rearranged or fell apart, and ended 0.3 eV lower in the search's def2-SVP. The values are for the intact form. The triplet of RuH2Cl⁺ lies too close to its quintet to be sure of its spin.", "ωB97M-V": 8.24, "PBE0-D3(BJ)": 8.14, "r²SCAN-D4": 8.28, "B2GP-PLYP-D3(BJ)": 8.16, "CCSD(T)": 8.19}, {"member": "RuF2Cl (X = F)", "note": "The triplet of RuF2Cl⁺ lies too close to its quintet to be sure of its spin.", "ωB97M-V": 10.46, "PBE0-D3(BJ)": 10.2, "r²SCAN-D4": 9.88, "B2GP-PLYP-D3(BJ)": 10.16, "CCSD(T)": 10.27}, {"member": "RuClBr2 (X = Br)", "note": "The quintet of RuClBr2⁺ lies too close to its triplet to be sure of its spin.", "ωB97M-V": 9.42, "PBE0-D3(BJ)": 9.17, "r²SCAN-D4": 8.94, "B2GP-PLYP-D3(BJ)": 8.93, "CCSD(T)": 9.19}], "agreement": {"margin": 0.05, "all methods": {"on_each_member's_sign": {"agree": 3, "disagree": 0}, "on_each_pair's_order": {"agree": 3, "disagree": 0}}, "PBE0-D3(BJ) against ωB97M-V": {"on_each_member's_sign": {"agree": 3, "disagree": 0}, "on_each_pair's_order": {"agree": 3, "disagree": 0}, "mean_difference": -0.203, "mean_absolute_difference_as_percent_of_the_mean_size": 2.2, "mean_absolute_difference_in_changes_between_members_as_percent_of_their_mean_size": 7.2}, "r²SCAN-D4 against ωB97M-V": {"on_each_member's_sign": {"agree": 3, "disagree": 0}, "on_each_pair's_order": {"agree": 3, "disagree": 0}, "mean_difference": -0.34, "mean_absolute_difference_as_percent_of_the_mean_size": 3.9, "mean_absolute_difference_in_changes_between_members_as_percent_of_their_mean_size": 27.9}, "B2GP-PLYP-D3(BJ) against ωB97M-V": {"on_each_member's_sign": {"agree": 3, "disagree": 0}, "on_each_pair's_order": {"agree": 3, "disagree": 0}, "mean_difference": -0.29, "mean_absolute_difference_as_percent_of_the_mean_size": 3.1, "mean_absolute_difference_in_changes_between_members_as_percent_of_their_mean_size": 18.5}, "CCSD(T) against ωB97M-V": {"on_each_member's_sign": {"agree": 3, "disagree": 0}, "on_each_pair's_order": {"agree": 3, "disagree": 0}, "mean_difference": -0.157, "mean_absolute_difference_as_percent_of_the_mean_size": 1.7, "mean_absolute_difference_in_changes_between_members_as_percent_of_their_mean_size": 8.1}}}, {"quantity": "the adiabatic electron affinity, in eV", "methods_and_checks": ["Single points in PySCF, in a triple-zeta basis with diffuse functions (quadruple zeta for CCSD(T)), on ωB97X-D3(BJ) structures, with a shared spin–orbit shift and, unless the value is vertical, zero-point energy. A member may never have been made. Each ion has the lowest form that any start reached. Other isomers weren't searched for, and may lie lower. The check that follows covers only the members that are marked as within it. On 36 measured adiabatic electron affinities of transition metals' compounds (mostly oxides and carbonyls, with only two halides), ωB97M-V is off by a mean of 0.20 eV (9.8%), which passes the limit of 12% that was set beforehand, as do its trends."], "members": [{"member": "RuH2Cl (X = H)", "note": "One start of RuH2Cl rearranged or fell apart, and ended 0.3 eV lower in the search's def2-SVP. The values are for the intact form.", "ωB97M-V": 2.38, "PBE0-D3(BJ)": 2.28, "r²SCAN-D4": 2.28, "B2GP-PLYP-D3(BJ)": 2.35, "CCSD(T)": 2.4}, {"member": "RuF2Cl (X = F)", "ωB97M-V": 3.19, "PBE0-D3(BJ)": 2.95, "r²SCAN-D4": 2.83, "B2GP-PLYP-D3(BJ)": 3.15, "CCSD(T)": 3.26}, {"member": "RuClBr2 (X = Br)", "ωB97M-V": 3.91, "PBE0-D3(BJ)": 3.62, "r²SCAN-D4": 3.41, "B2GP-PLYP-D3(BJ)": 3.64, "CCSD(T)": 3.83}], "agreement": {"margin": 0.05, "all methods": {"on_each_member's_sign": {"agree": 3, "disagree": 0}, "on_each_pair's_order": {"agree": 3, "disagree": 0}}, "PBE0-D3(BJ) against ωB97M-V": {"on_each_member's_sign": {"agree": 3, "disagree": 0}, "on_each_pair's_order": {"agree": 3, "disagree": 0}, "mean_difference": -0.21, "mean_absolute_difference_as_percent_of_the_mean_size": 6.6, "mean_absolute_difference_in_changes_between_members_as_percent_of_their_mean_size": 12.4}, "r²SCAN-D4 against ωB97M-V": {"on_each_member's_sign": {"agree": 3, "disagree": 0}, "on_each_pair's_order": {"agree": 3, "disagree": 0}, "mean_difference": -0.32, "mean_absolute_difference_as_percent_of_the_mean_size": 10.1, "mean_absolute_difference_in_changes_between_members_as_percent_of_their_mean_size": 26.1}, "B2GP-PLYP-D3(BJ) against ωB97M-V": {"on_each_member's_sign": {"agree": 3, "disagree": 0}, "on_each_pair's_order": {"agree": 3, "disagree": 0}, "mean_difference": -0.113, "mean_absolute_difference_as_percent_of_the_mean_size": 3.6, "mean_absolute_difference_in_changes_between_members_as_percent_of_their_mean_size": 15.7}, "CCSD(T) against ωB97M-V": {"on_each_member's_sign": {"agree": 3, "disagree": 0}, "on_each_pair's_order": {"agree": 3, "disagree": 0}, "mean_difference": 0.00333, "mean_absolute_difference_as_percent_of_the_mean_size": 1.8, "mean_absolute_difference_in_changes_between_members_as_percent_of_their_mean_size": 9.8}}}, {"quantity": "the peak of the total cross section for ionisation by electrons, in Å²", "methods_and_checks": ["The binary-encounter-Bethe (BEB) model, on PySCF's Hartree–Fock orbitals with its threshold moved to DFT's ionisation energy, or on G₀W₀'s levels from ωB97X-D3(BJ). Both have core potentials beyond Ne. On 1 measured peak cross section of a transition metal's compound, BEB on Hartree–Fock's levels is off by 0.30 Å² (2.0%), but that is too few to judge."], "members": [{"member": "RuH2Cl (X = H)", "note": "One start of RuH2Cl rearranged or fell apart, and ended 0.3 eV lower in the search's def2-SVP. The values are for the intact form.", "BEB on Hartree–Fock's levels": 9.49, "BEB on G₀W₀'s levels": 11.2}, {"member": "RuF2Cl (X = F)", "BEB on Hartree–Fock's levels": 8.78, "BEB on G₀W₀'s levels": 10.8}, {"member": "RuClBr2 (X = Br)", "BEB on Hartree–Fock's levels": 14.5, "BEB on G₀W₀'s levels": 17.2}], "agreement": {"BEB on G₀W₀'s levels against BEB on Hartree–Fock's levels": {"on_each_member's_sign": {"agree": 3, "disagree": 0}, "on_each_pair's_order": {"agree": 3, "disagree": 0}, "mean_difference": 2.14, "mean_absolute_difference_as_percent_of_the_mean_size": 19.6, "mean_absolute_difference_in_changes_between_members_as_percent_of_their_mean_size": 17.3}}}, {"quantity": "the mean static electronic polarisability, in Å³", "methods_and_checks": ["ωB97M-V without its VV10 term, in PySCF, with all electrons in x2c-TZVPPall and diffuse functions. The polarisability is the electronic part alone, from the dipole in small static fields. The check that follows covers only the members that are marked as within it. On 16 measured polarisabilities (of hydrides, halides, three metallocenes and OsO4), ωB97M-V is off by a mean of 0.31 Å³ (3.6%), which passes the limit of 6% that was set beforehand, as do its trends."], "members": [{"member": "RuH2Cl (X = H)", "note": "One start of RuH2Cl rearranged or fell apart, and ended 0.3 eV lower in the search's def2-SVP. The values are for the intact form.", "ωB97M-V": 8.03}, {"member": "RuF2Cl (X = F)", "ωB97M-V": 8.29}, {"member": "RuClBr2 (X = Br)", "ωB97M-V": 15.3}]}]}